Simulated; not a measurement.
{"material": "amorphous Hf₆₃Si₃₇ oxide", "family": "amorphous high-κ oxides", "design": {"base": "Hf", "second": "Si", "second_percent": 37, "third": null, "third_percent": 0, "fourth": null, "fourth_percent": 0, "nitrogen": 0}, "nominal_atomic_percent": {"Hf": 21.0, "O": 66.67, "Si": 12.33}, "method": "One cell of this glass, which learned potentials quenched from the melt and DFT then relaxed. One cell's values scatter about the glass's. Springs kept the hot anions from pairing. So fast a quench leaves more disorder than a real glass has, and the composition may really crystallise or unmix. VASP then calculated the cells in r²SCAN+rVV10 at one k-point, without spin. A cell counts as relaxed if no force is over 0.15 eV/Å. A learned potential proposes how the ions follow a strain or a field, and directions in which it slides are pinned. That can leave one cell's modulus a fifth too high. The moduli are Voigt's averages, an upper bound. Neighbours are counted within 1.32 times the cation's usual distance to its three nearest anions, and their means are over the cations. The mean bond length averages each kind of bond's median. The formation energy is from the elements' crystals and molecules, whose runs had their own cutoff and k-meshes, with no correction. The electrons' responses are plain r²SCAN's. The spectrum is of independent electrons on a finer mesh, with the empty bands raised by HSE06's shift. Tauc's line is fitted where α is 30,000 to 200,000 per cm, and no gap is given where it ends well below the cells' lowest transitions. The index is at 633 nm, from ε∞ in a finite field, with that spectrum's dispersion.", "check_against_measurements": {"summary": "Against measurements on dense films and bulk glasses of oxides and oxynitrides, this method's mean error, and its root-mean-square error in a change, were: density 1% low and 5% (45 cases); Young's modulus 18% low and 21% (29 cases); index 1% high and 3% (34 cases); dielectric constant κ 3% low and 37% (76 cases); Tauc gap 13% low and 23% (31 cases, and 1 with no value). Over amorphous materials of all sorts, they were 1% high and 2% for 50 bond lengths, and 1% high and 13% for 53 coordination numbers. No formation energy or thermal conductivity was compared.", "properties": {"density": {"bar": "met", "least_change_taken_as_resolved": "12%"}, "Young's modulus": {"bar": "missed, with an error in a change of 21% (23% among films), against a bar of 11% and 64% for predicting no change", "least_change_taken_as_resolved": "26%"}, "refractive index": {"bar": "missed, with an error in a change of 4.1% among films, against a bar of 3.5% and 19% for predicting no change", "least_change_taken_as_resolved": "7%"}, "dielectric constant κ": {"bar": "missed, with an error in a change of 37% (45% among films), against a bar of 15% and 90% for predicting no change", "least_change_taken_as_resolved": "57%"}, "Tauc gap": {"bar": "missed, with an error in a change of 23%, against a bar of 9% and 39% for predicting no change", "least_change_taken_as_resolved": "26%"}, "mean bond length": {"bar": "missed, with an error in a change of 2.7% among films, against a bar of 2% and 22% for predicting no change", "least_change_taken_as_resolved": "4%"}, "mean coordination number": {"bar": "missed, with an error in a change of 13% (15% among films), against a bar of 10% and 69% for predicting no change", "least_change_taken_as_resolved": "17%"}}}, "atoms_in_the_cell": {"Hf": 21, "O": 66, "Si": 12}, "density_g_per_cm3": 6.893, "youngs_modulus_gpa": 121.077, "mean_coordination": 5.545, "mean_bond_length_angstrom": 1.979, "formation_energy_ev_per_atom": -3.413, "bulk_modulus_gpa": 89.997, "shear_modulus_gpa": 47.452, "failures": [], "structure_from_the_learned_potential": {"cubic_cell_side_angstrom": 10.764, "positions_angstrom": {"Hf": [[0.088, 2.471, 5.388], [6.875, 0.306, 3.143], [9.084, 5.132, 3.841], [9.426, 2.018, 8.46], [7.27, 10.229, 10.046], [1.017, 8.375, 4.42], [1.928, 5.164, 4.407], [9.372, 4.319, 0.097], [4.285, 9.601, 7.918], [3.107, 3.469, 1.563], [0.582, 6.586, 1.791], [10.591, 1.599, 2.449], [6.442, 2.819, 0.351], [9.02, 9.2, 1.852], [6.05, 3.443, 3.949], [3.076, 6.433, 7.285], [6.68, 7.282, 8.266], [9.477, 10.012, 6.999], [4.234, 1.78, 9.367], [2.768, 1.336, 3.91], [6.501, 6.231, 1.429]], "O": [[3.44, 5.578, 9.262], [3.145, 4.669, 6.168], [0.708, 0.93, 4.259], [2.421, 3.576, 10.434], [9.626, 5.444, 1.892], [9.211, 4.145, 7.588], [0.654, 9.941, 7.356], [9.736, 3.136, 3.86], [6.628, 1.481, 5.006], [1.989, 1.909, 2.146], [8.127, 8.268, 9.421], [6.989, 5.519, 7.413], [4.825, 7.4, 7.425], [5.887, 9.169, 8.991], [6.961, 10.202, 1.332], [0.196, 6.21, 3.909], [9.068, 5.959, 9.647], [4.208, 2.912, 3.353], [4.482, 9.808, 6.013], [10.528, 7.917, 8.538], [1.832, 4.918, 2.311], [0.197, 4.652, 5.914], [4.769, 7.164, 1.753], [5.903, 6.35, 9.958], [5.23, 3.213, 6.066], [3.155, 1.756, 5.813], [6.9, 5.06, 3.089], [9.218, 10.168, 0.019], [7.725, 4.141, 5.268], [10.303, 2.937, 1.13], [1.143, 5.954, 10.723], [2.015, 7.067, 5.664], [3.356, 0.066, 9.109], [3.884, 5.647, 3.838], [8.899, 0.417, 2.782], [6.21, 1.129, 9.969], [5.338, 0.949, 7.552], [0.456, 2.7, 7.389], [7.622, 9.284, 3.994], [2.523, 8.283, 8.176], [10.618, 8.424, 2.81], [8.427, 0.174, 8.467], [1.385, 5.38, 8.082], [0.373, 10.742, 1.391], [7.768, 7.668, 1.641], [0.1, 4.029, 9.346], [9.909, 8.846, 5.308], [2.281, 7.492, 2.886], [4.442, 2.155, 0.598], [8.339, 2.698, 10.028], [7.817, 8.58, 6.64], [2.478, 9.853, 4.327], [7.417, 4.568, 0.618], [1.076, 9.567, 10.001], [4.77, 4.729, 0.849], [10.132, 7.832, 0.477], [3.352, 2.97, 8.064], [5.487, 3.713, 9.431], [1.739, 3.199, 4.422], [10.755, 1.129, 9.595], [4.564, 8.143, 4.083], [9.532, 1.097, 6.38], [4.688, 0.067, 3.565], [8.349, 6.768, 4.708], [7.338, 2.667, 7.35], [6.715, 2.268, 2.412]], "Si": [[3.603, 3.127, 6.516], [1.073, 8.927, 8.539], [0.146, 4.33, 7.567], [4.114, 9.611, 4.491], [0.044, 10.659, 10.6], [7.739, 4.224, 6.881], [4.828, 5.091, 10.0], [9.525, 7.461, 9.782], [3.892, 7.063, 3.073], [1.662, 4.813, 9.707], [6.148, 1.865, 6.529], [8.31, 8.294, 5.084]]}}, "structure_relaxed_by_dft": {"cubic_cell_side_angstrom": 10.739, "positions_angstrom": {"Hf": [[0.078, 2.443, 5.379], [6.865, 0.318, 3.142], [9.073, 5.116, 3.835], [9.4, 2.008, 8.44], [7.235, 10.213, 10.024], [1.0, 8.35, 4.419], [1.914, 5.144, 4.395], [9.355, 4.322, 0.094], [4.271, 9.599, 7.906], [3.109, 3.468, 1.586], [0.578, 6.583, 1.782], [10.582, 1.603, 2.447], [6.444, 2.797, 0.364], [9.02, 9.207, 1.845], [6.026, 3.463, 3.947], [3.076, 6.427, 7.262], [6.669, 7.279, 8.239], [9.455, 9.97, 6.997], [4.196, 1.794, 9.38], [2.77, 1.304, 3.899], [6.504, 6.231, 1.413]], "O": [[3.428, 5.569, 9.245], [3.136, 4.663, 6.145], [0.71, 0.906, 4.253], [2.435, 3.554, 10.416], [9.605, 5.435, 1.881], [9.187, 4.123, 7.577], [0.684, 9.95, 7.295], [9.722, 3.127, 3.836], [6.612, 1.47, 5.0], [1.988, 1.892, 2.14], [8.096, 8.262, 9.416], [6.955, 5.499, 7.403], [4.819, 7.386, 7.405], [5.859, 9.143, 8.982], [6.957, 10.197, 1.333], [0.19, 6.211, 3.906], [9.073, 5.954, 9.594], [4.197, 2.887, 3.349], [4.491, 9.779, 5.995], [10.473, 7.97, 8.482], [1.804, 4.901, 2.306], [0.171, 4.639, 5.888], [4.764, 7.159, 1.731], [5.899, 6.34, 9.939], [5.211, 3.203, 6.054], [3.135, 1.74, 5.801], [6.895, 5.059, 3.074], [9.191, 10.17, 0.012], [7.713, 4.121, 5.258], [10.294, 2.938, 1.117], [1.14, 5.937, 10.692], [2.016, 7.045, 5.646], [3.33, 0.072, 9.101], [3.886, 5.589, 3.792], [8.893, 0.42, 2.787], [6.178, 1.134, 9.936], [5.303, 0.935, 7.54], [0.475, 2.689, 7.367], [7.592, 9.273, 4.0], [2.516, 8.268, 8.149], [10.596, 8.401, 2.803], [8.397, 0.171, 8.444], [1.38, 5.375, 8.054], [0.364, 10.696, 1.401], [7.768, 7.663, 1.637], [0.111, 4.009, 9.32], [9.866, 8.817, 5.301], [2.276, 7.456, 2.888], [4.447, 2.144, 0.636], [8.326, 2.683, 10.013], [7.778, 8.543, 6.645], [2.484, 9.812, 4.314], [7.403, 4.56, 0.605], [1.08, 9.554, 9.969], [4.754, 4.727, 0.862], [10.124, 7.833, 0.461], [3.328, 2.976, 8.048], [5.464, 3.695, 9.426], [1.731, 3.18, 4.406], [0.005, 1.137, 9.572], [4.555, 8.091, 4.084], [9.508, 1.085, 6.368], [4.692, 0.049, 3.549], [8.317, 6.741, 4.703], [7.308, 2.655, 7.348], [6.714, 2.287, 2.424]], "Si": [[3.581, 3.119, 6.499], [1.082, 8.944, 8.495], [0.146, 4.317, 7.547], [4.118, 9.567, 4.477], [0.047, 10.642, 10.578], [7.713, 4.208, 6.874], [4.82, 5.085, 9.987], [9.502, 7.466, 9.749], [3.887, 7.028, 3.052], [1.675, 4.795, 9.678], [6.124, 1.848, 6.519], [8.268, 8.267, 5.08]]}}, "run_times": ["melt and quench on the learned potential PET-MAD-S 1.6 (with VASP's single points, to correct its pressure), 6 runs (99 to 102 atoms): 6,212 to 6,735 s each on 4 vCPUs (AMD EPYC).", "r²SCAN+rVV10 relaxation in VASP, 6 runs (99 to 102 atoms): 261 to 898 s each on 16 vCPUs (AMD EPYC, Intel Xeon).", "r²SCAN response to a field in VASP, 4 runs (99 to 102 atoms): 1,062 to 1,777 s each on 16 vCPUs (AMD EPYC).", "r²SCAN+rVV10 force constants in VASP, 4 runs (99 to 102 atoms): 595 to 859 s each on 16 vCPUs (AMD EPYC, Intel Xeon).", "r²SCAN+rVV10 elastic constants in VASP, 6 runs (99 to 102 atoms): 763 to 1,126 s each on 16 vCPUs (AMD EPYC, Intel Xeon).", "HSE06 levels in VASP, 4 runs (99 to 102 atoms): 181 to 323 s each on 16 vCPUs (AMD EPYC).", "r²SCAN optical spectrum in VASP, 4 runs (99 to 102 atoms): 579 to 737 s each on 16 vCPUs (AMD EPYC)."]}